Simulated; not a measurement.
{"formula": "Sr3Ir2Sn2", "space_group": "Pbcm", "property": "relaxed structure and formation energy", "method": {"name": "r²SCAN", "program": "our DFT code", "known_error": "On alloys and other crystals with few anions or none in our tests, it missed measured formation enthalpies by 0.05 eV per atom and volumes by 1.5% on average. Its competing phases and elements may have used any of our builds. Put on one zero, their energies agreed within 0.13 meV per atom in nine of ten, but about one magnetic run in fifty ended in another state."}, "notes": ["A learned potential took the relaxation's first steps, and DFT finished it. No distortion of lower symmetry was looked for, except any that an order of spins or orbitals brings, so the crystal may be unstable against one.", "The values with spin–orbit coupling rest on a further run, with no atom moved. All the others leave it out. In our tests on six compounds, our DFT code and VASP differed by 0.01 eV per atom on average in the coupling's effect on the formation energy.", "The hull is built from a list of measured and predicted phases of these elements, in the same method. Most of those were relaxed by a learned potential and then loosely by DFT, which in a few left the potential's cell as it was.", "In our tests the cohesive energies of 22 transition metals missed by 0.4 eV per atom on average, and a compound carries its elements' errors in proportion.", "The states at the Fermi level are averaged over about 0.1 eV.", "A label such as Sr1 counts that element's sites, in the structure's order.", "The formation energy is relative to fcc Sr (ferromagnetic in r²SCAN, unlike the real metal; the moments lower that metal by about 8 meV per Sr atom), fcc Ir and grey Sn.", "Our list of phases has no other structure of this formula, so none was compared.", "r²SCAN puts grey tin, the reference for Sn, about 0.1 eV per atom too far below white tin, the metal (against the real difference in Mehl et al., arXiv:2010.07168). So a metal's formation energy can be about 0.1 eV too high for each Sn atom, as our fit to measured intermetallics also finds, with a wide scatter. That changes its energy above the hull only where elemental Sn is a competing phase."], "values": {"formation_energy_eV_per_atom": -0.609, "energy_above_hull_meV_per_atom": 14, "cohesive_energy_eV_per_atom": 4.35, "band_gap_eV": 0.0, "states_at_fermi_level_per_eV_per_atom": 0.38, "unenhanced_sommerfeld_coefficient_mJ_per_K2_per_mol_of_atoms": 0.89, "density_g_per_cm3": 7.78, "volume_Å3_per_atom": 26.97, "magnetic_order": "none", "formation_energy_with_spin_orbit_eV_per_atom": -0.595, "band_gap_with_spin_orbit_eV": 0.0, "states_at_fermi_level_with_spin_orbit_per_eV_per_atom": 0.37, "dimensions_of_bonding": 3, "is_polar": false, "nearest_neighbours_Å": {"Ir–Sn": 2.7, "Sr–Ir": 3.05, "Sr–Sn": 3.23}, "neighbours": {"Sr1": "5 Sn at 3.23 to 3.60 Å, 4 Ir (2 at 3.31 and 2 at 3.37 Å) and 4 Sr (2 at 3.91 and 2 at 3.97 Å)", "Sr2": "4 Ir at 3.05 to 3.41 Å, 5 Sn at 3.33 to 3.80 Å and 4 Sr at 3.65 to 3.97 Å", "Ir": "3 Sn (2 at 2.70 and 1 at 2.73 Å), 6 Sr at 3.05 to 3.41 Å and 1 Ir at 3.12 Å", "Sn1": "4 Ir (2 at 2.70 and 2 at 2.73 Å) and 8 Sr at 3.42 to 3.80 Å [distorted icosahedron]", "Sn2": "2 Ir at 2.70 Å (116° apart) and 7 Sr at 3.23 to 3.49 Å"}, "lowest_mixture_of_other_formulas": [{"formula": "Sr2Ir2Sn", "space_group": "C2/c", "share_of_atoms": 0.714, "formation_energy_eV_per_atom": -0.554, "structure_is_from": "OQMD"}, {"formula": "SrSn", "space_group": "Cmcm", "share_of_atoms": 0.286, "formation_energy_eV_per_atom": -0.795, "structure_is_from": "the Materials Project"}], "energy_above_that_mixture_meV_per_atom": 14}, "structure": {"cell": {"a": 6.221, "b": 8.443, "c": 14.379}, "sites": [["Sr", "4d", 0.1291, 0.2374, 0.25], ["Sr", "8e", 0.3514, 0.6048, 0.5942], ["Ir", "8e", 0.1325, 0.5304, 0.0905], ["Sn", "4c", 0.1129, 0.25, 0], ["Sn", "4d", 0.348, 0.586, 0.25]], "relaxed_in": "r²SCAN", "before_relaxation": {"source": "a calculated one from the Alexandria database", "space_group": "Pbcm", "cell": {"a": 6.243, "b": 8.474, "c": 14.48}, "sites": [["Sr", "4d", 0.1279, 0.2388, 0.25], ["Sr", "8e", 0.3504, 0.6049, 0.5944], ["Ir", "8e", 0.1324, 0.531, 0.0913], ["Sn", "4c", 0.1163, 0.25, 0], ["Sn", "4d", 0.3507, 0.5872, 0.25]]}}, "notes_on_the_results": {"notes": ["The relaxed crystal is itself among the listed phases, one from Alexandria.", "No lower state came from starting with parallel or opposed spins."]}, "run_times": {"relaxation_and_ground_state": ["The learned potential PET-MAD, first guess at the structure, which DFT may not use (28 atoms): 14 s on 4 vCPUs (Intel Xeon).", "Our DFT code, r²SCAN single point, 7 runs (28 atoms): from 60 s (120 k-points) to 4.5 min (48 k-points, spin-polarised, light settings) on 4 vCPUs, summing to 13 min.", "Our DFT code, r²SCAN single point, 2 runs (spin-polarised, light settings): 3 s (28 atoms, 48 k-points) and 4 s (56 atoms, 24 k-points) on one H100 GPU.", "Our DFT code, r²SCAN single point (56 atoms, 24 k-points, spin-polarised, light settings): 30 s on 16 vCPUs (AMD EPYC).", "Our DFT code, r²SCAN relaxation (28 atoms, 60 k-points, 6 steps): 2.9 min on 4 vCPUs (Intel Xeon Platinum 8488C).", "Our DFT code, r²SCAN single point with band energies (28 atoms, 60 k-points, bands at 84 k-points): 44 s on 16 vCPUs (AMD EPYC).", "Our DFT code, r²SCAN single point with density of states (28 atoms, 30 k-points, 240-point k-mesh for the density of states): 80 s on 4 vCPUs (AMD EPYC 9R45).", "Our DFT code, r²SCAN+SOC single point with density of states (28 atoms, 30 k-points, 240-point k-mesh for the density of states): 73 s on 16 vCPUs (Intel Xeon 6975P-C).", "Together these used 1.8 vCPU-hours and 7 s of an H100."]}}